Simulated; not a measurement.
{"series": "MoO2I* → MoOI* + O* on Mo(110)", "what_changes": "the layer that covers the face", "about": "These values are gathered from the members' own records, and the series may have further members that aren't given here. A pair of members is compared in the methods that have both. The methods disagree on it if two put it in opposite orders, each by more than any stated margin, and it's otherwise too close to tell if one is within that margin. Signs are counted likewise. A percentage is null where the mean size is within the margin. Agreement between methods doesn't show that they're right.", "quantities": [{"quantity": "the top above the reactants, in eV", "methods_and_checks": ["Plane-wave PAW DFT. rev-vdW-DF2 made the structures and vibrations, from starts that learned potentials proposed, and r²SCAN+rVV10, optB88-vdW and RPBE are single points on those structures. optB88-vdW is close kin to rev-vdW-DF2, so their agreement shows little. RPBE has no dispersion, so it binds large fragments too weakly, to the slab and to each other. A star marks what is adsorbed. Energies are electronic, with no zero-point energy unless they say so. PET-MAD ran with D3 dispersion. A covered cell keeps its whole layer, and no barrier to getting through that is counted. Against 15 barriers of small molecules on Ru, Rh, Ir and NiAl, derived from measurements (three are those of functionals that match molecular beams, one of them RPBE), the mean absolute error was 0.41 eV (46% of the mean size) in rev-vdW-DF2, 0.50 (55%) in r²SCAN+rVV10, 0.35 (39%) in optB88-vdW and 0.16 (18%) in RPBE. On average rev-vdW-DF2 put the 7 from the gas 0.56 eV (77%) too low, the 5 splittings on the surface 0.29 eV (31%) too low and the 3 recombinations 0.28 eV (22%) too high. In rev-vdW-DF2, 29 differences between them of over 0.2 eV (0.87 on average) were 58% off, and 86% had the right sign. So rev-vdW-DF2 missed our pass mark (0.2 eV and 25%, with differences under 50% off and 85% right in sign). RPBE met it. Trends between faces are barely tested. No measured case had a halogen, a precursor or a large ligand, or was on Mo or a silicide. That check is of clean faces. Among spectators only two values were checked, water's binding among O on Ru and CO's barrier to burning among O on Rh (with 0.44 of a layer, against the measured 0.5), and the mean absolute error was 0.18 eV (20% of the mean size) in rev-vdW-DF2, 0.33 (37%) in r²SCAN+rVV10, 0.18 (21%) in optB88-vdW and 0.27 (30%) in RPBE. These are too few for a pass."], "members": [{"member": "none", "note": "The Mo–O distance is already 2.81 Å in the minimum before this saddle, which is past what counts as a bond. ", "rev-vdW-DF2": 0.28, "r²SCAN+rVV10": 0.3, "optB88-vdW": 0.26, "RPBE": 0.19}, {"member": "O*, 7 in the cell, or 6.2 a nm²", "note": "Its own record lists doubts. ", "rev-vdW-DF2": 0.46, "r²SCAN+rVV10": 0.51, "optB88-vdW": 0.44, "RPBE": 0.28}], "agreement": {"margin": 0.05, "all methods but RPBE": {"on_each_member's_sign": {"agree": 2, "disagree": 0}, "on_each_pair's_order": {"agree": 1, "disagree": 0}}, "all methods": {"on_each_member's_sign": {"agree": 2, "disagree": 0}, "on_each_pair's_order": {"agree": 1, "disagree": 0}}, "r²SCAN+rVV10 against rev-vdW-DF2": {"on_each_member's_sign": {"agree": 2, "disagree": 0}, "on_each_pair's_order": {"agree": 1, "disagree": 0}, "mean_difference": 0.035, "mean_absolute_difference_as_percent_of_the_mean_size": 9.5, "mean_absolute_difference_in_changes_between_members_as_percent_of_their_mean_size": 16.7}, "optB88-vdW against rev-vdW-DF2": {"on_each_member's_sign": {"agree": 2, "disagree": 0}, "on_each_pair's_order": {"agree": 1, "disagree": 0}, "mean_difference": -0.02, "mean_absolute_difference_as_percent_of_the_mean_size": 5.4, "mean_absolute_difference_in_changes_between_members_as_percent_of_their_mean_size": 0.0}, "RPBE against rev-vdW-DF2": {"on_each_member's_sign": {"agree": 2, "disagree": 0}, "on_each_pair's_order": {"agree": 1, "disagree": 0}, "mean_difference": -0.135, "mean_absolute_difference_as_percent_of_the_mean_size": 36.5, "mean_absolute_difference_in_changes_between_members_as_percent_of_their_mean_size": 50.0}}}]}